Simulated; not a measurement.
{"formula": "TlRhF6", "space_group": "C2/m", "property": "orbital make-up of the electronic states", "method": {"name": "r²SCAN+rVV10, with Löwdin's projections of the states", "program": "our DFT code", "known_error": "In our tests on 61 crystals, our DFT code and VASP agreed within 0.05 eV on a centre and 1 point on a share nine times in ten, but another choice of orbitals often changes a share by 10 to 60% of itself, and typically moves a centre by 0.1 eV, or by 0.3 for an early metal's d and 0.7 for a metal's p."}, "notes": ["Our DFT code projects the states on free atoms' orbitals, made orthogonal by Löwdin's method, and our own script averages over energy, so counts and shares are approximate.", "A shell's centre is the mean energy of the middle 80% of its filled states, over all its element's atoms, and its marks are the means around their 10% and 90% points. Its count includes its share of the bonds, so a formally empty shell has one too.", "What a shell has below the lowest energy that is counted, as in the 2s bands of N, O and F, is left out, so its count can be short.", "Energies are from the valence-band top, and states are counted down to −12 eV, or −17 for Tl 6s. A shell may have gaps between its marks, so its centre is a mean and needn't be a level. Weight in a distant band can pull a mark far out, and the centre too.", "The shares of the highest filled and the lowest empty state are means over any states that are degenerate with them. Those within 0.3 eV can differ, since a flatter band nearby can outweigh that state.", "The rest of the states lies in shells that aren't named, such as most elements' outer s, or in no orbital, as between the atoms. Most metals' empty p shells aren't projected on, so their neighbours' counts and shares take in part of that weight.", "These states are calculated without spin–orbit coupling, which would split Tl 6p.", "The remaining notes are on the crystal's structure and ground state.", "In our tests on compounds of Rh, Ir, Pd, Pt or Au with oxygen or a halogen, the gap in r²SCAN+rVV10 was typically 30 to 50% narrower than HSE06's, which may itself be too wide."], "values": {"filled_shells": {"Tl 6s": {"electrons_per_atom": 0.7, "centre_eV": -6.42, "lower_mark_eV": -7.6, "upper_mark_eV": -0.7}, "Tl 6p": {"electrons_per_atom": 0.5, "centre_eV": -5.27, "lower_mark_eV": -6.5, "upper_mark_eV": -2.4}, "Rh 4d": {"electrons_per_atom": 7.0, "centre_eV": -1.97, "lower_mark_eV": -6.2, "upper_mark_eV": -0.1}, "F 2p": {"electrons_per_atom": 5.5, "centre_eV": -4.27, "lower_mark_eV": -6.4, "upper_mark_eV": -2.7}}, "shares_within_0.3_eV_of_the_valence_band_top_percent": {"Rh 4d": 72, "F 2p": 26, "Tl 6p": 1, "the rest": 1}, "shares_within_0.3_eV_of_the_conduction_band_bottom_percent": {"Tl 6s": 38, "F 2p": 28, "Rh 4d": 25, "Tl 6p": 1, "the rest": 8}, "shares_of_the_highest_filled_state_percent": {"Rh 4d": 72, "F 2p": 27, "the rest": 1}, "shares_of_the_lowest_empty_state_percent": {"Tl 6s": 40, "F 2p": 27, "Rh 4d": 17, "the rest": 17}}, "structure": {"cell": {"a": 5.317, "b": 7.925, "c": 5.15, "beta": 101.93}, "sites": [["Tl", "2a", 0, 0, 0], ["Rh", "2d", 0, 0.5, 0.5], ["F", "4i", 0.2138, 0, 0.6866], ["F", "8j", 0.1981, 0.3397, 0.7549]], "relaxed_in": "r²SCAN+rVV10", "starting_structure": "a calculated one from the Alexandria database"}, "ground_state": {"method": "r²SCAN+rVV10", "program": "our DFT code", "energy_above_hull_meV_per_atom": 72, "magnetic_order": "none"}, "run_times": {"this_property": ["Our DFT code, r²SCAN+rVV10 single point with density of states (8 atoms, 180 k-points, 1,859-point k-mesh for the density of states): 15 s on 16 vCPUs (Intel Xeon)."]}}